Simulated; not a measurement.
{"formula": "TeO2", "space_group": "P4_12_12", "property": "relaxed structure and ground state", "method": {"name": "LAK", "program": "VASP 6.6.1", "in_general": "The crystal is relaxed with density functional theory in VASP, a plane-wave PAW code, using LAK, a meta-GGA functional, with spin. DFT starts from a learned potential's guess (PET-MAD or PET-OMat) where that lies near the starting structure, and from the starting structure too where the guess goes far. A few collinear magnetic orders are tried wherever a moment survives, and the relaxation keeps the starting symmetry unless such an order lowers it. All this is at 0 K, for perfectly ordered crystals, without zero-point energy, spin–orbit coupling, a Hubbard U or long-range dispersion forces. VASP gives the energies, forces and stresses, and our own optimiser moves the atoms and the cell, with the stress corrected for the finite cutoff."}, "values": {"volume_Å3_per_atom": 15.6, "density_g_per_cm3": 5.66, "formation_energy_eV_per_atom": -1.137, "band_gap_eV": 3.57, "least_direct_gap_eV": 3.63, "magnetic_order": "none"}, "structure": {"cell": {"a": 4.889, "c": 7.832}, "sites": [["Te", "4a", 0.0341, 0.0341, 0], ["O", "8b", 0.1389, 0.2663, 0.1807]], "relaxed_in": "LAK", "starting_structure": "a measured one from the Crystallography Open Database", "before_relaxation": {"space_group": "P4_12_12", "cell": {"a": 4.808, "c": 7.612}, "sites": [["Te", "4a", 0.0268, 0.0268, 0], ["O", "8b", 0.1386, 0.2576, 0.1862]]}}, "measured": ["Measured at an unlisted temperature: a = 4.808 Å and c = 7.612 Å (Journal of Physics C 21, 4611, 1988; COD 1530871). The relaxed volume is 6.4% larger. In the measured cell, the relaxed fractional coordinates put every atom within 0.06 Å of its measured place."], "notes_on_the_results": {"notes": ["Relaxed TeO₂: space group P4_12_12, 12 atoms in the primitive cell, 15.60 Å³ per atom, 5.66 g/cm³", "Neighbours: Te has 4 O (2 at 1.89 and 2 at 2.14 Å, the nearest two 104° apart). O has 2 Te at 1.89 and 2.14 Å (140° apart).", "Formation energy: −1.137 eV per atom, from trigonal Te (space group P3_121) and O₂ molecules.", "Magnetism: no moments survive from a start with parallel spins.", "Band gap (LAK): 3.57 eV, indirect, from a point near k = (0.33, 0, 0) to a point near k = (0.25, 0.25, 0). The least direct gap is 3.63 eV, at a point near k = (0.23, 0.23, 0). Here k is in the reciprocal axes of the conventional cell."]}, "run_times": {"this_calculation": ["VASP, LAK single point, 2 runs (12 atoms): 2.2 min (100 k-points) and 2.3 min (36 k-points, spin-polarised, light settings) on 4 vCPUs (AMD EPYC).", "The learned potential PET-OMat, finite-difference Hessian to precondition DFT's relaxation (12 atoms): 8 s on 4 vCPUs (AMD EPYC).", "VASP, LAK relaxation (12 atoms, 36 k-points, 4 steps): 4.6 min on 4 vCPUs (AMD EPYC).", "VASP, LAK single point with band energies (12 atoms, 75 k-points, bands at 111 k-points): 8.1 min on 4 vCPUs (AMD EPYC).", "Together these used 69 vCPU-minutes."]}}